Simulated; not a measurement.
{"formula": "TaW4Mo5", "space_group": "P4/mmm", "property": "orbital make-up of the electronic states", "method": {"name": "r²SCAN, with Löwdin's projections of the states", "program": "our DFT code", "known_error": "In our tests on 61 crystals, our DFT code and VASP agreed within 0.05 eV on a centre and 1 point on a share nine times in ten, but another choice of orbitals often changes a share by 10 to 60% of itself, and typically moves a centre by 0.1 eV, or by 0.3 for an early metal's d and 0.7 for a metal's p."}, "notes": ["Our DFT code projects the states on free atoms' orbitals, made orthogonal by Löwdin's method, and our own script averages over energy, so counts and shares are approximate.", "A shell's centre is the mean energy of the middle 80% of its filled states, over all its element's atoms, and its marks are the means around their 10% and 90% points. Its count includes its share of the bonds, so a formally empty shell has one too.", "Energies are from the Fermi level, and states are counted down to −17 eV. A shell may have gaps between its marks, so its centre is a mean and needn't be a level. Weight in a distant band can pull a mark far out, and the centre too.", "Densities of states are of both spins, and are converged to about 5%, except beside narrow peaks and in dips. Those at the Fermi level are averaged over about 0.1 eV, so beside a steep edge they take in its tail.", "The rest of the states lies in shells that aren't named, such as most elements' outer s, or in no orbital, as between the atoms. Most metals' empty p shells aren't projected on, so their neighbours' counts and shares take in part of that weight.", "These states are calculated without spin–orbit coupling, which would split Ta 5d and W 5d."], "structure": {"cell": {"a": 3.169, "c": 15.877}, "sites": [["Ta", "1a", 0, 0, 0], ["W", "2g", 0, 0, 0.2013], ["W", "2g", 0, 0, 0.4005], ["Mo", "1d", 0.5, 0.5, 0.5], ["Mo", "2h", 0.5, 0.5, 0.1037], ["Mo", "2h", 0.5, 0.5, 0.3018]], "relaxed_in": "r²SCAN", "starting_structure": "a calculated one from the Alexandria database"}, "values": {"filled_shells": {"Ta 5d": {"electrons_per_atom": 3.9, "centre_eV": -2.48, "lower_mark_eV": -4.5, "upper_mark_eV": -0.9}, "W 5d": {"electrons_per_atom": 4.8, "centre_eV": -3.03, "lower_mark_eV": -5.0, "upper_mark_eV": -1.2}, "Mo 4d": {"electrons_per_atom": 5.3, "centre_eV": -2.86, "lower_mark_eV": -5.0, "upper_mark_eV": -1.0}}, "states_at_the_fermi_level_per_eV_per_atom": 0.49, "mean_states_per_eV_per_atom_in_ranges_from_the_fermi_level": {"−1.5 to 0 eV": 0.66, "−0.3 to 0 eV": 0.42, "0 to 0.3 eV": 0.5, "0 to 1.5 eV": 0.68}, "shares_at_the_fermi_level_percent": {"Mo 4d": 57, "W 5d": 22, "Ta 5d": 6, "the rest": 15}, "states_at_the_fermi_level_per_eV_per_atom_of_its_element": {"Ta 5d": 0.3, "W 5d": 0.27, "Mo 4d": 0.56}}, "ground_state": {"method": "r²SCAN", "program": "our DFT code", "energy_above_hull_meV_per_atom": 4, "magnetic_order": "none"}, "notes_on_the_results": {"notes": ["Within 1.5 eV of the Fermi level the density of states, per eV and atom and averaged over about 0.1 eV, is highest (1.39) at the lower end of that range. Within 1.5 eV of the Fermi level it is lowest (0.36) at −0.30 eV."]}, "run_times": {"this_property": ["Our DFT code, r²SCAN single point with density of states (10 atoms, 363 k-points, 2,205-point k-mesh for the density of states): 19 s on 16 vCPUs (AMD EPYC)."]}}